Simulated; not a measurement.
{"formula": "CoI2", "space_group": "P-3m1", "property": "a calculation that gave no result", "of": "a structure, formation energy and energy above competing phases from up to four learned potentials", "method": {"name": "a look by learned potentials, starting from the crystal as relaxed in r²SCAN+U+rVV10 (U = 2.3 eV on Co)", "program": "UPET 0.3.1; MACE 0.3.16; ASE 3.30", "in_general": "Up to four learned potentials, and not DFT, relax the crystal, its elements and its likeliest competing phases: PET-MAD 1.6 and PET-OMATPES, which learned r²SCAN, and PET-OMat and MACE-MPA-0, which learned PBE. The first that suits it gives the values. None has dispersion or tells magnetic orders apart. For nine in ten dense, nonmagnetic crystals, volume was within 1% of r²SCAN's, and energy above competing phases within 25 meV per atom. ASE relaxes each structure, and our own scripts compare their energies. A gas is taken as a solid, with a fixed correction to r²SCAN's gas in the potentials that learned that functional."}, "notes": ["Its times may leave out other runs that it had begun."], "structure": {"cell": {"a": 4.039, "c": 6.642}, "sites": [["Co", "1a", 0, 0, 0], ["I", "2d", "1/3", "2/3", 0.2357]], "relaxed_in": "r²SCAN+U+rVV10 (U = 2.3 eV on Co)", "starting_structure": "a calculated one from the Materials Project"}, "notes_on_the_results": {"notes": ["PET-MAD is left out, since it learned from calculations without spin. PET-OMATPES and PET-OMat gave no structure, since the crystal's parts lie further apart than they can feel. MACE-MPA-0 alone isn't relied on, since it can hold a gap open that is too wide. Given the above, the following numbers count as no result, and can be far off. They come from the learned potentials' own relaxations, and not from DFT's. PET-MAD gave a volume of 28.54 Å³ per atom, a formation energy of −0.129 eV per atom and a height of 110 meV per atom above the lowest mixture. PET-OMATPES, which ended with a gap too wide for it to feel across, gave a volume of 32.61 Å³ per atom, a formation energy of −0.293 eV per atom and a height of −66 meV per atom above the lowest mixture. PET-OMat, which ended with a gap too wide for it to feel across, gave a volume of 29.36 Å³ per atom, a formation energy of −0.014 eV per atom and a height of 109 meV per atom above the lowest mixture. MACE-MPA-0 gave a volume of 31.29 Å³ per atom, a formation energy of −0.013 eV per atom and a height of 65 meV per atom above the lowest mixture. In each potential, the lowest mixture is 89% CoI₃ (structure by analogy, space group C2/m) and 11% elemental Co (space group P6_3/mmc), by atoms."]}, "run_times": {"this_calculation": ["The learned potentials MACE-MPA-0, PET-MAD, PET-OMat and PET-OMATPES, relaxation in each, 8 runs: from 15 s (2 atoms) to 27 s (8 atoms) on 4 vCPUs, summing to 2.9 min."]}}